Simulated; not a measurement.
{"formula": "CuCrZrS4", "space_group": "P2", "property": "relaxed structure and formation energy", "method": {"name": "r²SCAN", "program": "dft", "known_error": "On compounds other than oxides and halides in our tests, it missed measured formation enthalpies by 0.06 eV per atom and volumes by 1.6% on average. Its competing phases and elements may have used any of our builds. Put on one zero, their energies agreed within 0.13 meV per atom in nine of ten, but about one magnetic run in fifty ended in another state."}, "notes": ["A learned potential took the relaxation's first steps, and DFT finished it. No distortion of lower symmetry was looked for, except any that an order of spins or orbitals brings, so the crystal may be unstable against one.", "The hull is built from a list of measured and predicted phases of these elements, in the same method. Most of those were relaxed by a learned potential and then loosely by DFT, which in a few left the potential's cell as it was.", "In our tests the cohesive energies of 22 transition metals missed by 0.4 eV per atom on average, and a compound carries its elements' errors in proportion.", "A label such as Cu1 counts that element's sites, in the structure's order.", "The formation energy is relative to fcc Cu, antiferromagnetic bcc Cr, ω-Zr (lower in r²SCAN than its usual form) and orthorhombic S₈.", "The relaxed crystal is itself among the listed phases, one from the Materials Project.", "Its gap is called direct or indirect in the zone of the magnetic cell, which is twice as large as the crystal's primitive cell and folds its bands.", "r²SCAN can choose the wrong magnetic order, or give one to a crystal that really has none."], "caution": "Some of these results are doubtful; see the notes after them.", "values": {"formation_energy_eV_per_atom": -1.167, "energy_above_hull_meV_per_atom": 76, "cohesive_energy_eV_per_atom": 4.72, "band_gap_eV": 0.79, "gap_is_direct": false, "least_direct_gap_eV": 1.01, "density_g_per_cm3": 4.26, "volume_Å3_per_atom": 18.67, "magnetic_order": "antiferromagnetic", "kind_of_order_is_decided_in_this_method": true, "net_moment_μB_per_formula_unit": 0.0, "dimensions_of_bonding": 3, "is_polar": true, "nearest_neighbours_Å": {"Cu–S": 2.34, "Cr–S": 2.41, "Zr–S": 2.51}, "neighbours": {"Cu1": "4 S (2 at 2.37 and 2 at 2.41 Å) and 2 Zr at 3.08 Å [CuS₄, with angles of 97, 100, 127 and 142°]", "Cu2": "6 S (2 at 2.34, 2 at 2.36 and 2 at 3.06 Å) and 2 Cr at 3.03 Å", "Cr1 and Cr2": "6 S at 2.41 to 2.46 Å [CrS₆ octahedron, angles 86 to 93°]", "Zr1": "6 S (2 at 2.52, 2 at 2.55 and 2 at 2.62 Å) and 2 Cu at 3.08 Å [ZrS₆ octahedron, angles 82 to 95°]", "Zr2": "6 S (2 at 2.51, 2 at 2.56 and 2 at 2.62 Å) [ZrS₆ octahedron, angles 83 to 95°]", "S1 and S2": "1 Cu at 2.36 to 2.41 Å, 1 Cr at 2.44 to 2.45 Å and 2 Zr at 2.55 to 2.62 Å", "S3": "2 Cu at 2.37 and 3.06 Å, 2 Cr at 2.45 Å and 1 Zr at 2.52 Å", "S4": "1 Cu at 2.34 Å, 2 Cr at 2.41 and 2.46 Å and 1 Zr at 2.51 Å"}, "shortest_distances_of_other_pairs_Å": {"Cu–Cu": 3.28, "Cr–Zr": 3.48, "Cr–Cr": 3.57, "Zr–Zr": 3.65}, "lowest_mixture_of_other_formulas": [{"formula": "CuCr2S4", "space_group": "Fd-3m", "share_of_atoms": 0.5, "formation_energy_eV_per_atom": -0.89, "structure_is_from": "the Materials Project"}, {"formula": "CuZr2S4", "space_group": "Fd-3m", "share_of_atoms": 0.5, "formation_energy_eV_per_atom": -1.546, "structure_is_from": "the Materials Project"}], "energy_above_that_mixture_meV_per_atom": 51}, "structure": {"cell": {"a": 5.971, "b": 7.225, "c": 6.11, "beta": 97.44}, "sites": [["Cu", "1a", 0, 0, 0], ["Cu", "1a", 0, 0.4535, 0], ["Cr", "1c", 0.5, 0.3828, 0], ["Cr", "1d", 0.5, 0.1276, 0.5], ["Zr", "1c", 0.5, 0.8965, 0], ["Zr", "1d", 0.5, 0.62, 0.5], ["S", "2e", 0.2544, 0.8907, 0.3113], ["S", "2e", 0.2554, 0.6236, 0.8148], ["S", "2e", 0.2624, 0.1471, 0.7976], ["S", "2e", 0.2696, 0.369, 0.2959]], "relaxed_in": "r²SCAN", "before_relaxation": {"source": "a calculated one from the Alexandria database", "space_group": "P2", "cell": {"a": 6.001, "b": 7.17, "c": 6.098, "beta": 96.4}, "sites": [["Cu", "1a", 0, 0, 0], ["Cu", "1a", 0, 0.4334, 0], ["Cr", "1c", 0.5, 0.3923, 0], ["Cr", "1d", 0.5, 0.13, 0.5], ["Zr", "1c", 0.5, 0.9035, 0], ["Zr", "1d", 0.5, 0.6268, 0.5], ["S", "2e", 0.2513, 0.8969, 0.3159], ["S", "2e", 0.2527, 0.6298, 0.8193], ["S", "2e", 0.2618, 0.1565, 0.7987], ["S", "2e", 0.271, 0.372, 0.2991]]}}, "notes_on_the_results": {"notes": ["Through its 4 S, Cu1 shares edges with 1 Cu and 2 Zr, and corners with 6 Cr and 2 Zr. Through its 6 S, Cu2 shares faces with 2 Cr, an edge with 1 Cu, and corners with 4 Cr and 8 Zr. Through its 6 S, Cr1 shares faces with 2 Cu, edges with 2 Cr and 4 Zr, and corners with 2 Cu. Through its 6 S, Cr2 shares edges with 2 Cr and 4 Zr, and corners with 8 Cu. Through its 6 S, Zr1 shares edges with 2 Cu, 4 Cr and 2 Zr, and corners with 4 Cu. Through its 6 S, Zr2 shares edges with 4 Cr and 2 Zr, and corners with 6 Cu.", "The crystal lies 76 meV per atom above another structure of this formula, one from the Materials Project in space group Imma. That structure has a formation energy of −1.243 eV per atom and 18.8 Å³ per atom, and is listed with 14 atoms in its primitive cell. On its own mesh of k-points, that structure's gap is 0.3 eV in r²SCAN (a full calculation may find another magnetic order, and a gap that differs by about 1 eV).", "Without a U, the gap in r²SCAN of a compound with moments on an open d shell can be several times too narrow."]}, "run_times": {"relaxation_and_ground_state": ["The learned potential PET-OMat, first guess at the structure, which DFT may not use (14 atoms): 8 s on 4 vCPUs (Intel Xeon).", "r²SCAN single point, 8 runs (14 atoms): from 15 s (72 k-points, light settings) to 81 s (72 k-points, spin-polarised, light settings) on 4 vCPUs (Intel Xeon), summing to 6.0 min.", "r²SCAN single point, 17 runs (spin-polarised): from 15 s (28 atoms, 36 k-points, light settings) to 57 s (56 atoms, 21 k-points, light settings) on 16 vCPUs, summing to 9.1 min.", "r²SCAN relaxation (14 atoms, 90 k-points, spin-polarised, 7 steps): 46 s on 16 vCPUs (Intel Xeon).", "r²SCAN single point with band energies, 2 runs (28 atoms, 80 k-points, spin-polarised): 87 s (bands at 51 k-points) and 2.7 min (bands at 119 k-points) on 16 vCPUs (Intel Xeon).", "Together these used 4.1 vCPU-hours."]}}